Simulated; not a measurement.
{"series": "Ions by the loss of Me from MCpMe(CO)2, in the gas", "what_changes": "the central atom, M", "about": "These values are gathered from the members' own records, and the series may have further members that aren't given here. A pair of members is compared in the methods that have both. The methods disagree on it if two put it in opposite orders, each by more than any stated margin, and it's otherwise too close to tell if one is within that margin. Signs are counted likewise. A percentage is null where the mean size is within the margin. Agreement between methods doesn't show that they're right.", "quantities": [{"quantity": "the threshold at 0 K of dissociative attachment, with the electron on what is lost, in eV", "methods_and_checks": ["A threshold is the least energy that an electron has to bring for the parts at rest, with no barrier or resonance calculated, and a negative one means that the step gives out energy. Single points in PySCF, in a triple-zeta basis with diffuse functions (quadruple zeta for CCSD(T)), on ωB97X-D3(BJ) structures, with a shared spin–orbit shift and, unless the value is vertical, zero-point energy. A member may never have been made. Each ion has the lowest form that any start reached. Other isomers weren't searched for, and may lie lower. Thresholds of attachment aren't checked against measurements."], "members": [{"member": "e⁻ + FeCpMe(CO)2 → FeCp(CO)2 + CH3⁻", "note": "In the reference determinant of B2GP-PLYP-D3(BJ), FeCp(CO)2 is a mixture of spins (⟨S²⟩ is 1.00, against 0.75 for a pure doublet), which makes B2GP-PLYP-D3(BJ) less sure.", "ωB97M-V": 1.76, "PBE0-D3(BJ)": 1.76, "r²SCAN-D4": 1.87, "B2GP-PLYP-D3(BJ)": 2.14}, {"member": "e⁻ + RuCpMe(CO)2 → RuCp(CO)2 + CH3⁻", "ωB97M-V": 2.28, "PBE0-D3(BJ)": 2.34, "r²SCAN-D4": 2.3, "B2GP-PLYP-D3(BJ)": 2.47}], "agreement": {"margin": 0.05, "all methods": {"on_each_member's_sign": {"agree": 2, "disagree": 0}, "on_each_pair's_order": {"agree": 1, "disagree": 0}}, "PBE0-D3(BJ) against ωB97M-V": {"on_each_member's_sign": {"agree": 2, "disagree": 0}, "on_each_pair's_order": {"agree": 1, "disagree": 0}, "mean_difference": 0.03, "mean_absolute_difference_as_percent_of_the_mean_size": 1.5, "mean_absolute_difference_in_changes_between_members_as_percent_of_their_mean_size": 11.5}, "r²SCAN-D4 against ωB97M-V": {"on_each_member's_sign": {"agree": 2, "disagree": 0}, "on_each_pair's_order": {"agree": 1, "disagree": 0}, "mean_difference": 0.065, "mean_absolute_difference_as_percent_of_the_mean_size": 3.2, "mean_absolute_difference_in_changes_between_members_as_percent_of_their_mean_size": 17.3}, "B2GP-PLYP-D3(BJ) against ωB97M-V": {"on_each_member's_sign": {"agree": 2, "disagree": 0}, "on_each_pair's_order": {"agree": 1, "disagree": 0}, "mean_difference": 0.285, "mean_absolute_difference_as_percent_of_the_mean_size": 14.1, "mean_absolute_difference_in_changes_between_members_as_percent_of_their_mean_size": 36.5}}}, {"quantity": "the threshold at 0 K of dissociative ionisation, in eV", "methods_and_checks": ["A threshold is the least energy that an electron has to bring for the parts at rest, with no barrier or resonance calculated, and a negative one means that the step gives out energy. Single points in PySCF, in a triple-zeta basis with diffuse functions (quadruple zeta for CCSD(T)), on ωB97X-D3(BJ) structures, with a shared spin–orbit shift and, unless the value is vertical, zero-point energy. A member may never have been made. Each ion has the lowest form that any start reached. Other isomers weren't searched for, and may lie lower. The check that follows covers only the members that are marked as within it. On 16 measured thresholds of dissociative ionisation (of halomethanes, three hydrides and three carbonyls), ωB97M-V is off by a mean of 0.25 eV (2.1%), which passes the limit of 3% that was set beforehand, as do its trends."], "members": [{"member": "e⁻ + FeCpMe(CO)2 → FeCp(CO)2⁺ + CH3 + 2 e⁻", "ωB97M-V": 8.64, "PBE0-D3(BJ)": 8.69, "r²SCAN-D4": 9.15, "B2GP-PLYP-D3(BJ)": 9.6}, {"member": "e⁻ + RuCpMe(CO)2 → RuCp(CO)2⁺ + CH3 + 2 e⁻", "ωB97M-V": 9.11, "PBE0-D3(BJ)": 9.21, "r²SCAN-D4": 9.22, "B2GP-PLYP-D3(BJ)": 9.31}], "agreement": {"margin": 0.05, "all methods": {"on_each_member's_sign": {"agree": 2, "disagree": 0}, "on_each_pair's_order": {"agree": 0, "disagree": 1}}, "PBE0-D3(BJ) against ωB97M-V": {"on_each_member's_sign": {"agree": 2, "disagree": 0}, "on_each_pair's_order": {"agree": 1, "disagree": 0}, "mean_difference": 0.075, "mean_absolute_difference_as_percent_of_the_mean_size": 0.8, "mean_absolute_difference_in_changes_between_members_as_percent_of_their_mean_size": 10.6}, "r²SCAN-D4 against ωB97M-V": {"on_each_member's_sign": {"agree": 2, "disagree": 0}, "on_each_pair's_order": {"agree": 1, "disagree": 0}, "mean_difference": 0.31, "mean_absolute_difference_as_percent_of_the_mean_size": 3.5, "mean_absolute_difference_in_changes_between_members_as_percent_of_their_mean_size": 85.1}, "B2GP-PLYP-D3(BJ) against ωB97M-V": {"on_each_member's_sign": {"agree": 2, "disagree": 0}, "on_each_pair's_order": {"agree": 0, "disagree": 1}, "mean_difference": 0.58, "mean_absolute_difference_as_percent_of_the_mean_size": 6.5, "mean_absolute_difference_in_changes_between_members_as_percent_of_their_mean_size": 161.7}}}, {"quantity": "the threshold at 0 K of dissociative attachment, with the electron on what remains, in eV", "methods_and_checks": ["A threshold is the least energy that an electron has to bring for the parts at rest, with no barrier or resonance calculated, and a negative one means that the step gives out energy. Single points in PySCF, in a triple-zeta basis with diffuse functions (quadruple zeta for CCSD(T)), on ωB97X-D3(BJ) structures, with a shared spin–orbit shift and, unless the value is vertical, zero-point energy. A member may never have been made. Each ion has the lowest form that any start reached. Other isomers weren't searched for, and may lie lower. Thresholds of attachment aren't checked against measurements."], "members": [{"member": "e⁻ + FeCpMe(CO)2 → FeCp(CO)2⁻ + CH3", "note": "The double hybrid lies 0.98 eV outside the other functionals' range for this value. Either side may be wrong, as where one determinant describes a species badly.", "ωB97M-V": 0.79, "PBE0-D3(BJ)": 0.56, "r²SCAN-D4": 0.34, "B2GP-PLYP-D3(BJ)": -0.64}, {"member": "e⁻ + RuCpMe(CO)2 → RuCp(CO)2⁻ + CH3", "ωB97M-V": 0.61, "PBE0-D3(BJ)": 0.49, "r²SCAN-D4": 0.31, "B2GP-PLYP-D3(BJ)": 0.27}], "agreement": {"margin": 0.05, "all methods": {"on_each_member's_sign": {"agree": 1, "disagree": 1}, "on_each_pair's_order": {"agree": 0, "disagree": 1}}, "PBE0-D3(BJ) against ωB97M-V": {"on_each_member's_sign": {"agree": 2, "disagree": 0}, "on_each_pair's_order": {"agree": 1, "disagree": 0}, "mean_difference": -0.175, "mean_absolute_difference_as_percent_of_the_mean_size": 25.0, "mean_absolute_difference_in_changes_between_members_as_percent_of_their_mean_size": 61.1}, "r²SCAN-D4 against ωB97M-V": {"on_each_member's_sign": {"agree": 2, "disagree": 0}, "on_each_pair's_order": {"agree": 0, "disagree": 0, "too_close_to_tell": 1}, "mean_difference": -0.375, "mean_absolute_difference_as_percent_of_the_mean_size": 53.6, "mean_absolute_difference_in_changes_between_members_as_percent_of_their_mean_size": 83.3}, "B2GP-PLYP-D3(BJ) against ωB97M-V": {"on_each_member's_sign": {"agree": 1, "disagree": 1}, "on_each_pair's_order": {"agree": 0, "disagree": 1}, "mean_difference": -0.885, "mean_absolute_difference_as_percent_of_the_mean_size": 126.4, "mean_absolute_difference_in_changes_between_members_as_percent_of_their_mean_size": 605.6}}}]}